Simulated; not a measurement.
{"series": "Ions by the loss of OH2 from Ti(OH2)X4, in the gas", "what_changes": "the ligand X", "about": "These values are gathered from the members' own records, and the series may have further members that aren't given here. A pair of members is compared in the methods that have both. The methods disagree on it if two put it in opposite orders, each by more than any stated margin, and it's otherwise too close to tell if one is within that margin. Signs are counted likewise. A percentage is null where the mean size is within the margin. Agreement between methods doesn't show that they're right.", "quantities": [{"quantity": "the threshold at 0 K of dissociative ionisation, in eV", "methods_and_checks": ["A threshold is the least energy that an electron has to bring for the parts at rest, with no barrier or resonance calculated, and a negative one means that the step gives out energy. Single points in PySCF, in a triple-zeta basis with diffuse functions (quadruple zeta for CCSD(T)), on ωB97X-D3(BJ) structures, with a shared spin–orbit shift and, unless the value is vertical, zero-point energy. A member may never have been made. Each ion has the lowest form that any start reached. Other isomers weren't searched for, and may lie lower. The check that follows covers only the members that are marked as within it. On 16 measured thresholds of dissociative ionisation (of halomethanes, three hydrides and three carbonyls), ωB97M-V is off by a mean of 0.25 eV (2.1%), which passes the limit of 3% that was set beforehand, as do its trends."], "members": [{"member": "e⁻ + TiF4(OH2) → TiF4⁺ + H2O + 2 e⁻ (X = F)", "ωB97M-V": 14.86, "PBE0-D3(BJ)": 14.74, "r²SCAN-D4": 14.81, "B2GP-PLYP-D3(BJ)": 14.88, "CCSD(T)": 14.98}, {"member": "e⁻ + TiCl4(OH2) → TiCl4⁺ + H2O + 2 e⁻ (X = Cl)", "ωB97M-V": 11.64, "PBE0-D3(BJ)": 11.44, "r²SCAN-D4": 11.43, "B2GP-PLYP-D3(BJ)": 11.57, "CCSD(T)": 11.69}, {"member": "e⁻ + Ti(OMe)4(OH2) → Ti(OMe)4⁺ + H2O + 2 e⁻ (X = OMe, methoxo)", "ωB97M-V": 9.19, "PBE0-D3(BJ)": 8.97, "r²SCAN-D4": 8.91, "B2GP-PLYP-D3(BJ)": 9.15}], "agreement": {"margin": 0.05, "all methods": {"on_each_member's_sign": {"agree": 3, "disagree": 0}, "on_each_pair's_order": {"agree": 3, "disagree": 0}}, "PBE0-D3(BJ) against ωB97M-V": {"on_each_member's_sign": {"agree": 3, "disagree": 0}, "on_each_pair's_order": {"agree": 3, "disagree": 0}, "mean_difference": -0.18, "mean_absolute_difference_as_percent_of_the_mean_size": 1.5, "mean_absolute_difference_in_changes_between_members_as_percent_of_their_mean_size": 1.8}, "r²SCAN-D4 against ωB97M-V": {"on_each_member's_sign": {"agree": 3, "disagree": 0}, "on_each_pair's_order": {"agree": 3, "disagree": 0}, "mean_difference": -0.18, "mean_absolute_difference_as_percent_of_the_mean_size": 1.5, "mean_absolute_difference_in_changes_between_members_as_percent_of_their_mean_size": 4.1}, "B2GP-PLYP-D3(BJ) against ωB97M-V": {"on_each_member's_sign": {"agree": 3, "disagree": 0}, "on_each_pair's_order": {"agree": 3, "disagree": 0}, "mean_difference": -0.03, "mean_absolute_difference_as_percent_of_the_mean_size": 0.4, "mean_absolute_difference_in_changes_between_members_as_percent_of_their_mean_size": 1.6}, "CCSD(T) against ωB97M-V": {"on_each_member's_sign": {"agree": 2, "disagree": 0}, "on_each_pair's_order": {"agree": 1, "disagree": 0}, "mean_difference": 0.085, "mean_absolute_difference_as_percent_of_the_mean_size": 0.6, "mean_absolute_difference_in_changes_between_members_as_percent_of_their_mean_size": 2.2}}}, {"quantity": "the threshold at 0 K of dissociative attachment, with the electron on what remains, in eV", "methods_and_checks": ["A threshold is the least energy that an electron has to bring for the parts at rest, with no barrier or resonance calculated, and a negative one means that the step gives out energy. Single points in PySCF, in a triple-zeta basis with diffuse functions (quadruple zeta for CCSD(T)), on ωB97X-D3(BJ) structures, with a shared spin–orbit shift and, unless the value is vertical, zero-point energy. A member may never have been made. Each ion has the lowest form that any start reached. Other isomers weren't searched for, and may lie lower. Thresholds of attachment aren't checked against measurements."], "members": [{"member": "e⁻ + TiF4(OH2) → TiF4⁻ + H2O (X = F)", "ωB97M-V": -1.28, "PBE0-D3(BJ)": -1.13, "r²SCAN-D4": -0.65, "B2GP-PLYP-D3(BJ)": -1.15, "CCSD(T)": -1.14}, {"member": "e⁻ + TiCl4(OH2) → TiCl4⁻ + H2O (X = Cl)", "note": "ωB97M-V is 0.37 eV from CCSD(T) for this value, so the main value is unsure. CCSD(T) is unsure, since its triples move it by 0.71 eV for this value.", "ωB97M-V": -2.79, "PBE0-D3(BJ)": -2.54, "r²SCAN-D4": -2.12, "B2GP-PLYP-D3(BJ)": -2.35, "CCSD(T)": -2.42}, {"member": "e⁻ + Ti(OMe)4(OH2) → Ti(OMe)4⁻ + H2O (X = OMe, methoxo)", "ωB97M-V": -0.16, "PBE0-D3(BJ)": -0.03, "r²SCAN-D4": 0.31, "B2GP-PLYP-D3(BJ)": 0.17}], "agreement": {"margin": 0.05, "all methods": {"on_each_member's_sign": {"agree": 2, "disagree": 1}, "on_each_pair's_order": {"agree": 3, "disagree": 0}}, "PBE0-D3(BJ) against ωB97M-V": {"on_each_member's_sign": {"agree": 2, "disagree": 0, "too_close_to_tell": 1}, "on_each_pair's_order": {"agree": 3, "disagree": 0}, "mean_difference": 0.177, "mean_absolute_difference_as_percent_of_the_mean_size": 12.5, "mean_absolute_difference_in_changes_between_members_as_percent_of_their_mean_size": 4.6}, "r²SCAN-D4 against ωB97M-V": {"on_each_member's_sign": {"agree": 2, "disagree": 1}, "on_each_pair's_order": {"agree": 3, "disagree": 0}, "mean_difference": 0.59, "mean_absolute_difference_as_percent_of_the_mean_size": 41.8, "mean_absolute_difference_in_changes_between_members_as_percent_of_their_mean_size": 7.6}, "B2GP-PLYP-D3(BJ) against ωB97M-V": {"on_each_member's_sign": {"agree": 2, "disagree": 1}, "on_each_pair's_order": {"agree": 3, "disagree": 0}, "mean_difference": 0.3, "mean_absolute_difference_as_percent_of_the_mean_size": 21.3, "mean_absolute_difference_in_changes_between_members_as_percent_of_their_mean_size": 11.8}, "CCSD(T) against ωB97M-V": {"on_each_member's_sign": {"agree": 2, "disagree": 0}, "on_each_pair's_order": {"agree": 1, "disagree": 0}, "mean_difference": 0.255, "mean_absolute_difference_as_percent_of_the_mean_size": 12.5, "mean_absolute_difference_in_changes_between_members_as_percent_of_their_mean_size": 15.2}}}]}